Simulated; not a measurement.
{"formula": "Cr2GeC", "space_group": "P6_3/mmc", "property": "the elastic constants, and the bulk, shear and Young's moduli", "method": {"name": "small strains, starting from the crystal as relaxed in BLYP", "program": "our DFT code", "run_in": "BLYP", "as_run": ["Our DFT code strained the relaxed crystal, in BLYP."], "in_general": "The cell is strained slightly along each independent direction, its atoms are relaxed, and the elastic constants are read from the stresses, in the ground state's own method and magnetic order. The moduli are Hill's means for a dense polycrystal at 0 K. They say how a perfect crystal gives at first, and nothing of when it yields or breaks. Our DFT code, VASP or ABINIT gives the forces and stresses, and our own scripts fit the constants to them. Outside our DFT code they also relax the atoms, and they correct VASP's stress for its cutoff."}, "notes": ["Our DFT code strained the relaxed crystal, in BLYP."], "values": {"bulk_modulus_in_GPa": 153, "shear_modulus_in_GPa": 72, "Young's_modulus_in_GPa": 186}, "structure": {"cell": {"a": 3.013, "c": 12.088}, "sites": [["Cr", "4f", "1/3", "2/3", 0.585], ["Ge", "2c", "1/3", "2/3", 0.25], ["C", "2a", 0, 0, 0]], "relaxed_in": "BLYP", "starting_structure": "a calculated one from the Materials Project"}, "notes_on_the_results": {"notes": ["Elastic constants in GPa (atoms relaxed under strains of about 2%, x along a and y in the plane of a and b, averaged over magnetic domains): C₁₁ = 240, C₁₂ = 118, C₁₃ = 96.8, C₃₃ = 273, C₄₄ = 76.5.", "A polycrystal, by Hill's mean: bulk modulus 153 GPa, shear modulus 71.6 GPa, Young's modulus 186 GPa, Poisson's ratio 0.30."]}, "run_times": {"this_calculation": ["Our DFT code, BLYP relaxation in a fixed cell for the elastic constants, 7 runs (16 atoms, 1,512 k-points, spin-polarised): from 2.4 min (3 steps) to 11 min (4 steps) on 16 vCPUs, summing to 48 min."]}}